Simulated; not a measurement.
{"formula": "Ga0.938V0.062N", "space_group": "P6_3mc", "property": "random alloy", "of": {"alloy": "Ga1-xVxN", "x": 0.062}, "method": {"name": "r²SCAN on a special quasirandom cell of 64 atoms, at 0 K and without the entropy of mixing; the gap is HSE06's without spin–orbit coupling, from that cell's highest filled level to its lowest empty one", "program": "The DFT code, and icet 4.0 for the arrangement", "known_error": "In our tests on 44 magnetic insulators of 3d metals, HSE06 missed the measured gap, mostly an edge of absorption, by 0.7 eV on average, and was usually too wide."}, "notes": ["The gap is that of one small arrangement, whose outermost levels may lie on a few atoms, so it can differ in a larger cell.", "In our tests two codes' mixing energies differed by up to 1.3 meV per atom, which here would be 0.04 eV in the interaction parameter.", "The cell's spins were started in the antiferromagnetic order that was found for VN. No other start was tried, so a lower state may exist, and a real alloy's spins may be disordered. The mixing energy is taken from each end member's own lowest state, which for GaN has no moments.", "Without a U, r²SCAN's gap in a compound with moments on an open d shell can be several times too narrow, or missing.", "HSE06 can hold up the moments of an open d shell, and open a false gap in a compound that is really a metal, or make a real gap far too wide.", "r²SCAN can choose the wrong magnetic order for an end member, or give one to a crystal that really has none.", "The cell holds only 2 V atoms, so it is a rough stand-in for a random alloy.", "The distances are means over each shared site's 4 nearest atoms.", "The formation energy is relative to α-Ga, bcc V and N₂ molecules.", "Our list of phases has no other structure of this formula, so none was compared."], "values": {"band_gap_eV": 2.25, "mixing_energy_meV_per_atom": 34.1, "interaction_parameter_eV_per_shared_site": 1.163, "formation_energy_eV_per_atom": -0.654, "net_spin_moment_μB_per_atom": null, "mean_sizes_of_spin_moments_in_atomic_spheres_μB": {"V": 1.47}, "density_g_per_cm3": 6.0, "volume_Å3_per_atom": 11.43, "volume_above_vegards_law_percent": 1.1, "mean_nearest_neighbour_distances_Å": {"Ga–N": 1.95, "V–N": 1.98}}, "structure": {"cell": {"a": 3.191, "c": 5.185}, "sites": [[{"Ga": 0.938, "V": 0.062}, "2b", "1/3", "2/3", 0], ["N", "2b", "1/3", "2/3", 0.3775]], "relaxed_in": "r²SCAN", "starting_structure": "one between the relaxed GaN and VN, both begun in the structure of GaN, which is a calculated one from the Materials Project"}, "ground_state": {"method": "r²SCAN", "program": "dft", "energy_above_hull_meV_per_atom": 43}, "notes_on_the_results": {"notes": ["VN relaxes far from this structure, into space group P6_3/mmc, and the mixing energy and Vegard's law are taken from that form.", "Among measured and predicted phases the hull is of GaN (P6_3mc) and VN (P-6m2), and lies 9 meV per atom below those end members.", "The cell's net moment of 0.06 μB per atom doesn't count as a value, since it depends on how this one arrangement shares the atoms between the two directions of spin.", "The structure is the supercell's average, in GaN's symmetry, and the atoms lie up to 0.04 Å from its sites. A learned potential took the relaxation's first steps, and DFT finished it."]}, "run_times": {"this_property": ["r²SCAN single point, 36 runs: from 2 s (4 atoms, 1,008 k-points, light settings) to 2.8 min (8 atoms, 576 k-points, spin-polarised, light settings) on 4 vCPUs, summing to 12 min.", "r²SCAN single point, 6 runs (spin-polarised): from 9 s (8 atoms, 540 k-points, light settings) to 12 min (64 atoms, 5×5×5 k-mesh) on 16 vCPUs, summing to 15 min.", "r²SCAN relaxation, 11 runs: from 8 s (4 atoms, 1,029 k-points, 5 steps) to 53 s (4 atoms, 1,089 k-points, spin-polarised, 6 steps) on 4 vCPUs, summing to 4.6 min.", "r²SCAN relaxation, 12 runs: from 9 s (4 atoms, 6,400 k-points, 6 steps) to 22 min (64 atoms, 4×4×4 k-mesh, spin-polarised, 6 steps) on 16 vCPUs, summing to 48 min.", "r²SCAN single point with band energies, 2 runs (4 atoms, 245 k-points): 5 s (bands at 3 k-points) and 13 s (bands at 125 k-points) on 4 vCPUs (Intel Xeon).", "r²SCAN single point with band energies, 4 runs (spin-polarised): from 36 s (4 atoms, 6,400 k-points, bands at 390 k-points) to 36 min (64 atoms, 5×5×5 k-mesh, bands at 131 k-points) on 16 vCPUs, summing to 1.7 h.", "The learned potential PET-OMat, first guess at the structure, which DFT may not use (4 atoms): 8 s on 4 vCPUs (Intel Xeon).", "The learned potential PET-OMat, relaxations of the shaken end members, with the choice of their supercell (64 atoms): 19 s on 4 vCPUs (AMD EPYC).", "icet and the learned potential PET-OMat, search for a special quasirandom structure, and its relaxation to start DFT from (64 atoms): 23 s on 4 vCPUs (AMD EPYC).", "HSE06 single point with band energies (64 atoms, 8 k-points, bands at 1 k-point, spin-polarised): 19 min on 32 vCPUs (AMD EPYC).", "Together these used 54 vCPU-hours.", "Its runs, timed or not, include those on its pure end members."]}}